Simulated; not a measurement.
{"formula": "Na3TeF", "space_group": "Pm-3m", "property": "relaxed structure and formation energy", "method": {"name": "r²SCAN", "program": "dft", "known_error": "On compounds other than oxides and halides in our tests, it missed measured formation enthalpies by 0.06 eV per atom and volumes by 1.6% on average. Its competing phases and elements may have used any of our builds. Put on one zero, their energies agreed within 0.13 meV per atom in nine of ten, but about one magnetic run in fifty ended in another state."}, "notes": ["A learned potential took the relaxation's first steps, and DFT finished it. No distortion of lower symmetry was looked for, except any that an order of spins or orbitals brings, so the crystal may be unstable against one.", "The values with spin–orbit coupling rest on a further run, with no atom moved. All the others leave it out.", "The hull is built from a list of measured and predicted phases of these elements, in the same method. Most of those were relaxed by a learned potential and then loosely by DFT, which in a few left the potential's cell as it was.", "The formation energy is relative to bcc Na, trigonal Te and F₂ molecules.", "Our list of phases has no other structure of this formula, so none was compared.", "The gap in r²SCAN is typically 20 to 30% too narrow, by our tests."], "structure": {"cell": {"a": 4.668}, "sites": [["Na", "3c", 0, 0.5, 0.5], ["Te", "1a", 0, 0, 0], ["F", "1b", 0.5, 0.5, 0.5]], "relaxed_in": "r²SCAN", "before_relaxation": {"source": "a calculated one from the Alexandria database", "space_group": "Pm-3m", "cell": {"a": 4.728}, "sites": [["Na", "3c", 0, 0.5, 0.5], ["Te", "1a", 0, 0, 0], ["F", "1b", 0.5, 0.5, 0.5]]}}, "values": {"formation_energy_eV_per_atom": -1.859, "energy_above_hull_meV_per_atom": 0, "cohesive_energy_eV_per_atom": 3.13, "band_gap_eV": 3.02, "gap_is_direct": false, "least_direct_gap_eV": 3.28, "density_g_per_cm3": 3.52, "volume_Å3_per_atom": 20.34, "magnetic_order": "none", "formation_energy_with_spin_orbit_eV_per_atom": -1.855, "band_gap_with_spin_orbit_eV": 2.99, "least_direct_gap_with_spin_orbit_eV": 3.06, "dimensions_of_bonding": 3, "is_polar": false, "nearest_neighbours_Å": {"Na–F": 2.33, "Na–Te": 3.3}, "neighbours": {"Na": "2 F at 2.33 Å (180° apart), 8 Na at 3.30 Å and 4 Te at 3.30 Å [NaF₂Te₄ octahedron]", "Te": "12 Na at 3.30 Å", "F": "6 Na at 2.33 Å"}, "lowest_mixture_of_other_formulas": [{"formula": "Na2Te", "space_group": "Fm-3m", "share_of_atoms": 0.6, "formation_energy_eV_per_atom": -1.128, "structure_is_from": "the Materials Project"}, {"formula": "NaF", "space_group": "Fm-3m", "share_of_atoms": 0.4, "formation_energy_eV_per_atom": -2.951, "structure_is_from": "the Materials Project"}], "energy_above_that_mixture_meV_per_atom": -1}, "notes_on_the_results": {"notes": ["Through its 4 Te and 2 F, Na shares faces with 8 Na, edges with 4 Na, and corners with 22 Na (Na–F/Te–Na 120 to 180°).", "The relaxed crystal is itself among the listed phases, one from Alexandria.", "No moments survive from a start with parallel spins.", "The band gap is indirect, from M to Γ. The least direct gap lies at Γ."]}, "run_times": {"relaxation_and_ground_state": ["The learned potential PET-MAD, first guess at the structure, which DFT may not use (5 atoms): 9 s on 4 vCPUs (AMD EPYC).", "r²SCAN single point, 3 runs (5 atoms): from 3 s (54 k-points) to 5 s (500 k-points) on 4 vCPUs, summing to 12 s.", "r²SCAN relaxation (5 atoms, 5×5×5 k-mesh, 5 steps): 5 s on 4 vCPUs (AMD EPYC 9R45).", "r²SCAN single point with band energies, 2 runs (5 atoms, 5×5×5 k-mesh): 4 s (bands at 6 k-points) and 6 s (bands at 36 k-points) on 4 vCPUs.", "r²SCAN+SOC single point with band energies (5 atoms, 54 k-points, bands at 8 k-points): 7 s on 4 vCPUs (Intel Xeon 6975P-C).", "Together these used 2.9 vCPU-minutes."]}}